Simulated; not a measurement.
{"formula": "RbKRe2O8", "space_group": "C2/m", "property": "relaxed structure and formation energy", "method": {"name": "r²SCAN", "program": "our DFT code", "known_error": "On oxides and halides in our tests, it missed measured formation enthalpies by 0.07 eV per atom and volumes by 1% on average. Its competing phases and elements may have used any of our builds. Put on one zero, their energies agreed within 0.13 meV per atom in nine of ten, but about one magnetic run in fifty ended in another state."}, "notes": ["The values with spin–orbit coupling rest on a further run, with no atom moved. All the others leave it out. In our tests on six compounds, our DFT code and VASP differed by 0.01 eV per atom on average in the coupling's effect on the formation energy.", "The hull is built from a list of measured and predicted phases of these elements, in the same method. Most of those were relaxed by a learned potential and then loosely by DFT, which in a few left the potential's cell as it was.", "In our tests the cohesive energies of 22 transition metals missed by 0.4 eV per atom on average, and a compound carries its elements' errors in proportion.", "A label such as O1 counts that element's sites, in the structure's order.", "The formation energy is relative to bcc Rb, bcc K, hcp Re and O₂ molecules.", "Our list of phases has no other structure of this formula, so none was compared.", "The gap in r²SCAN is typically 20 to 30% too narrow, by our tests."], "structure": {"cell": {"a": 10.998, "b": 6.044, "c": 7.246, "beta": 112.05}, "sites": [["Rb", "2a", 0, 0, 0], ["K", "2d", 0, 0.5, 0.5], ["Re", "4i", 0.2191, 0, 0.6982], ["O", "4i", 0.1553, 0, 0.4398], ["O", "4i", 0.3885, 0, 0.7848], ["O", "8j", 0.1628, 0.2311, 0.7818]], "relaxed_in": "r²SCAN", "before_relaxation": {"source": "a calculated one from the Alexandria database", "space_group": "C2/m", "cell": {"a": 11.461, "b": 6.468, "c": 7.29, "beta": 112.29}, "sites": [["Rb", "2a", 0, 0, 0], ["K", "2d", 0, 0.5, 0.5], ["Re", "4i", 0.2114, 0, 0.6872], ["O", "4i", 0.1477, 0, 0.4268], ["O", "4i", 0.3766, 0, 0.7711], ["O", "8j", 0.1577, 0.2203, 0.7723]]}}, "values": {"formation_energy_eV_per_atom": -2.01, "energy_above_hull_meV_per_atom": 42, "cohesive_energy_eV_per_atom": 5.29, "band_gap_eV": 4.82, "gap_is_direct": false, "least_direct_gap_eV": 4.9, "density_g_per_cm3": 4.65, "volume_Å3_per_atom": 18.6, "magnetic_order": "none", "formation_energy_with_spin_orbit_eV_per_atom": -1.999, "band_gap_with_spin_orbit_eV": 4.8, "least_direct_gap_with_spin_orbit_eV": 4.87, "dimensions_of_bonding": 3, "is_polar": false, "nearest_neighbours_Å": {"Re–O": 1.73, "K–O": 2.7, "Rb–O": 3.0}, "neighbours": {"Rb": "10 O (2 at 3.00, 4 at 3.13 and 4 at 3.41 Å) [4 more O at 3.81 Å]", "K": "6 O (4 at 2.70 and 2 at 2.77 Å) [KO₆ octahedron, angles 74 to 106°; 6 more O at 3.58 to 3.65 Å]", "Re": "4 O (3 at 1.73 and 1 at 1.74 Å) [ReO₄ tetrahedron]", "O1": "1 Re at 1.74 Å and 1 Rb at 3.00 Å", "O2": "1 Re at 1.73 Å, 1 K at 2.77 Å and 2 Rb at 3.41 Å", "O3": "1 Re at 1.73 Å, 1 K at 2.70 Å and 1 Rb at 3.13 Å"}, "shortest_distances_of_other_pairs_Å": {"K–Re": 3.8, "Rb–Re": 3.81}, "lowest_mixture_of_other_formulas": [{"formula": "KReO4", "space_group": "I4_1/a", "share_of_atoms": 0.5, "formation_energy_eV_per_atom": -2.054, "structure_is_from": "the Materials Project"}, {"formula": "RbReO4", "space_group": "I4_1/a", "share_of_atoms": 0.5, "formation_energy_eV_per_atom": -2.05, "structure_is_from": "the Materials Project"}], "energy_above_that_mixture_meV_per_atom": 42}, "notes_on_the_results": {"notes": ["DFT reaches this structure both by itself and after a learned potential has taken the relaxation's first steps. No distortion of lower symmetry was looked for, except any that an order of spins or orbitals brings, so the crystal may be unstable against one.", "No moments survive from a start with parallel spins.", "The band gap is indirect, from the zone-boundary point k = (1, 0, −0.5) to the zone-boundary point k = (0.5, 0.5, −0.5). The least direct gap lies at the zone-boundary point k = (0, 0, 0.5). Here k is in the reciprocal axes of the conventional cell."]}, "run_times": {"relaxation_and_ground_state": ["The learned potential PET-MAD, first guess at the structure, which DFT may not use (12 atoms): 15 s on 4 vCPUs (Intel Xeon).", "Our DFT code, r²SCAN single point, 4 runs (12 atoms): from 5 s (30 k-points) to 20 s (180 k-points) on 4 vCPUs (Intel Xeon), summing to 57 s.", "Our DFT code, r²SCAN relaxation, 2 runs (12 atoms, 6 steps): 13 s (3×3×3 k-mesh) and 18 s (48 k-points) on 4 vCPUs (Intel Xeon).", "Our DFT code, r²SCAN single point with band energies (12 atoms, 48 k-points, bands at 108 k-points): 9 s on 16 vCPUs (Intel Xeon).", "Our DFT code, r²SCAN single point with band energies (12 atoms, 48 k-points, bands at 55 k-points): 14 s on 4 vCPUs (Intel Xeon).", "Our DFT code, r²SCAN+SOC single point with band energies (12 atoms, 30 k-points, bands at 9 k-points): 9 s on 16 vCPUs (Intel Xeon).", "Together these used 13 vCPU-minutes."]}}